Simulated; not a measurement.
{"series": "on bare Pt(111): first a precursor of Si dissociates at its bond to F; and in this step the two parts join again and leave", "what_changes": "the rest of the precursor", "about": "These values are gathered from the members' own records, and the series may have further members that aren't given here. A pair of members is compared in the methods that have both. The methods disagree on it if two put it in opposite orders, each by more than any stated margin, and it's otherwise too close to tell if one is within that margin. Signs are counted likewise. A percentage is null where the mean size is within the margin. Agreement between methods doesn't show that they're right.", "quantities": [{"quantity": "the barrier from the lowest earlier minimum on the surface to the saddle, in eV", "methods_and_checks": ["Plane-wave PAW DFT on slabs in the DFT code, with no zero-point terms. A learned potential proposed the structures, r²SCAN+rVV10 converged them, and any other method is a single point on those. This sort of step hasn't been checked against measurements. Where 17 of our saddles' energies from the gas were set against experiments, mostly for small molecules on silicon and metals, r²SCAN+rVV10 was off by 0.38 eV on average (70% of their mean size), and too low in 16. On the same structures the error was 0.30 eV (55%) in rev-vdW-DF2, 0.28 eV (51%) in RPBE. RPBE has no dispersion term, so can put a state that dispersion binds, as it does a large adsorbed molecule, far too high. The methods' agreement is therefore also counted without it."], "members": [{"member": "SiF₄", "note": "Its own record lists a doubt. No saddle was sought for its molecule's release from the metal.", "r²SCAN+rVV10": 0.13, "rev-vdW-DF2": 0.11, "RPBE": 0.17}, {"member": "SiMe₃F", "note": "Its own record lists a doubt.", "r²SCAN+rVV10": 0.49, "rev-vdW-DF2": 0.43, "RPBE": 0.47}], "agreement": {"margin": 0.03, "all methods but RPBE": {"on_each_member's_sign": {"agree": 2, "disagree": 0}, "on_each_pair's_order": {"agree": 1, "disagree": 0}}, "all methods": {"on_each_member's_sign": {"agree": 2, "disagree": 0}, "on_each_pair's_order": {"agree": 1, "disagree": 0}}, "rev-vdW-DF2 against r²SCAN+rVV10": {"on_each_member's_sign": {"agree": 2, "disagree": 0}, "on_each_pair's_order": {"agree": 1, "disagree": 0}, "mean_difference": -0.04, "mean_absolute_difference_as_percent_of_the_mean_size": 12.9, "mean_absolute_difference_in_changes_between_members_as_percent_of_their_mean_size": 11.1}, "RPBE against r²SCAN+rVV10": {"on_each_member's_sign": {"agree": 2, "disagree": 0}, "on_each_pair's_order": {"agree": 1, "disagree": 0}, "mean_difference": 0.01, "mean_absolute_difference_as_percent_of_the_mean_size": 9.7, "mean_absolute_difference_in_changes_between_members_as_percent_of_their_mean_size": 16.7}}}, {"quantity": "the largest rise on the whole way from the reactants to the products, any desorption included, in eV", "methods_and_checks": ["Plane-wave PAW DFT on slabs in the DFT code, with no zero-point terms. A learned potential proposed the structures, r²SCAN+rVV10 converged them, and any other method is a single point on those. This sort of step hasn't been checked against measurements. Where 17 of our saddles' energies from the gas were set against experiments, mostly for small molecules on silicon and metals, r²SCAN+rVV10 was off by 0.38 eV on average (70% of their mean size), and too low in 16. On the same structures the error was 0.30 eV (55%) in rev-vdW-DF2, 0.28 eV (51%) in RPBE. RPBE has no dispersion term, so can put a state that dispersion binds, as it does a large adsorbed molecule, far too high. The methods' agreement is therefore also counted without it."], "members": [{"member": "SiF₄", "note": "Its own record lists a doubt. No saddle was sought for its molecule's release from the metal.", "r²SCAN+rVV10": 0.13, "rev-vdW-DF2": 0.11, "RPBE": 0.17}, {"member": "SiMe₃F", "note": "Its own record lists a doubt.", "r²SCAN+rVV10": 0.6, "rev-vdW-DF2": 0.43, "RPBE": 0.47}], "agreement": {"margin": 0.03, "all methods but RPBE": {"on_each_member's_sign": {"agree": 2, "disagree": 0}, "on_each_pair's_order": {"agree": 1, "disagree": 0}}, "all methods": {"on_each_member's_sign": {"agree": 2, "disagree": 0}, "on_each_pair's_order": {"agree": 1, "disagree": 0}}, "rev-vdW-DF2 against r²SCAN+rVV10": {"on_each_member's_sign": {"agree": 2, "disagree": 0}, "on_each_pair's_order": {"agree": 1, "disagree": 0}, "mean_difference": -0.095, "mean_absolute_difference_as_percent_of_the_mean_size": 26.0, "mean_absolute_difference_in_changes_between_members_as_percent_of_their_mean_size": 31.9}, "RPBE against r²SCAN+rVV10": {"on_each_member's_sign": {"agree": 2, "disagree": 0}, "on_each_pair's_order": {"agree": 1, "disagree": 0}, "mean_difference": -0.045, "mean_absolute_difference_as_percent_of_the_mean_size": 23.3, "mean_absolute_difference_in_changes_between_members_as_percent_of_their_mean_size": 36.2}}}, {"quantity": "the reaction energy, in eV", "methods_and_checks": ["Plane-wave PAW DFT on slabs in the DFT code, with no zero-point terms. A learned potential proposed the structures, r²SCAN+rVV10 converged them, and any other method is a single point on those. This sort of step hasn't been checked against measurements. Where 17 of our saddles' energies from the gas were set against experiments, mostly for small molecules on silicon and metals, r²SCAN+rVV10 was off by 0.38 eV on average (70% of their mean size), and too low in 16. On the same structures the error was 0.30 eV (55%) in rev-vdW-DF2, 0.28 eV (51%) in RPBE. RPBE has no dispersion term, so can put a state that dispersion binds, as it does a large adsorbed molecule, far too high. The methods' agreement is therefore also counted without it."], "members": [{"member": "SiF₄", "note": "Its own record lists a doubt. No saddle was sought for its molecule's release from the metal.", "r²SCAN+rVV10": -0.61, "rev-vdW-DF2": -0.86, "RPBE": -1.56}, {"member": "SiMe₃F", "note": "Its own record lists a doubt.", "r²SCAN+rVV10": -0.25, "rev-vdW-DF2": -0.52, "RPBE": -1.75}], "agreement": {"margin": 0.03, "all methods but RPBE": {"on_each_member's_sign": {"agree": 2, "disagree": 0}, "on_each_pair's_order": {"agree": 1, "disagree": 0}}, "all methods": {"on_each_member's_sign": {"agree": 2, "disagree": 0}, "on_each_pair's_order": {"agree": 0, "disagree": 1}}, "rev-vdW-DF2 against r²SCAN+rVV10": {"on_each_member's_sign": {"agree": 2, "disagree": 0}, "on_each_pair's_order": {"agree": 1, "disagree": 0}, "mean_difference": -0.26, "mean_absolute_difference_as_percent_of_the_mean_size": 60.5, "mean_absolute_difference_in_changes_between_members_as_percent_of_their_mean_size": 5.6}, "RPBE against r²SCAN+rVV10": {"on_each_member's_sign": {"agree": 2, "disagree": 0}, "on_each_pair's_order": {"agree": 0, "disagree": 1}, "mean_difference": -1.23, "mean_absolute_difference_as_percent_of_the_mean_size": 284.9, "mean_absolute_difference_in_changes_between_members_as_percent_of_their_mean_size": 152.8}}}]}